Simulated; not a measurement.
{"formula": "Ga2O3", "space_group": "C2/m", "property": "a calculation that gave no result", "of": {"calculation": "a search for hops corrected by DFT", "settings": {"ion": "O", "by": "vacancy", "directions": 1}}, "method": {"name": "a search for hops corrected by DFT, for the crystal as relaxed in r²SCAN", "program": "UPET 0.3.1, and the DFT code"}, "notes": ["The remaining notes are on the crystal's structure and ground state.", "The gap in r²SCAN is typically 20 to 30% too narrow, by our tests."], "structure": {"cell": {"a": 12.257, "b": 3.039, "c": 5.808, "beta": 103.8}, "sites": [["Ga", "4i", 0.0905, 0, 0.2948], ["Ga", "4i", 0.3413, 0, 0.1855], ["O", "4i", 0.1642, 0, 0.6091], ["O", "4i", 0.1733, 0, 0.0635], ["O", "4i", 0.4963, 0, 0.7562]], "relaxed_in": "r²SCAN", "starting_structure": "a measured one from the Crystallography Open Database"}, "ground_state": {"method": "r²SCAN", "program": "dft", "energy_above_hull_meV_per_atom": 0, "magnetic_order": "none"}, "notes_on_the_results": {"notes": ["No barrier is given for O by vacancies, since DFT moves the vacancy's atoms so far from the learned potential's places that it may be another one. The search ran in the learned potential PET-MAD, in a supercell of 60 atoms that repeats every 8.7 Å, with the crystal's lattice held. The vacancy is made by removing O²⁻, against a uniform background charge. As the potential relaxes it in this supercell, without DFT, the vacancy is lowest at O3. It is 0.48 eV higher at O1 and 0.76 eV higher at O2. In r²SCAN, O2 is the lowest, and O1 is 0.07 eV higher and O3 is 0.85 eV higher. As DFT relaxed O3, an atom moved 1.0 Å, so its energy may be another form's. As DFT relaxed O1, an atom moved 1.2 Å, so its energy may be another form's. As DFT relaxed O2, an atom moved 1.3 Å, so its energy may be another form's. Energies are counted from the vacancy's lowest form, and the potential's values, in the same supercell, are in brackets. Those come from structures that the potential relaxed and DFT didn't. The vacancy's hop calculated in r²SCAN is one from O1 to O1, of 3.04 Å along b, with its saddle at 1.38 eV (2.22). The potential's own energies, on structures that it relaxed and DFT didn't, give 2.22 eV in this supercell. Taken as they stand, DFT's give a path along b at 1.38 eV. That figure fails a check, so it may be far off, and doesn't count as a value. The potential's own figures are also in doubt, since the vacancy's forms shift against each other by 1.54 eV between supercells of 60 and 300 atoms. Within one search, any second potential only recalculates the energies, with no atom moved, and its figures aren't given here."]}, "run_times": {"this_calculation": ["The learned potential PET-MAD, relaxations and nudged elastic bands for a vacancy's hops (59 atoms, at least 10 paths, minima and saddles relaxed again with 299 atoms): 9.2 min on 16 vCPUs (AMD EPYC).", "The learned potential PET-MAD, finite-difference Hessian to precondition DFT's steps, 4 runs (59 atoms): 49 to 55 s each on 4 vCPUs (AMD EPYC), summing to 3.4 min.", "r²SCAN single point, 36 runs (59 atoms, 1 k-point, charged cell): 12 to 21 s each on 4 vCPUs (AMD EPYC), summing to 8.3 min.", "Together these used 3.2 vCPU-hours."]}}